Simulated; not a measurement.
{"formula": "Ca3Ga3SbSi2O14", "space_group": "P321", "property": "band gap", "method": {"name": "HSE06, without phonons or spin–orbit coupling, but for the values that name the coupling", "program": "dft"}, "notes": ["The change that spin–orbit coupling makes to the gap is from HSE06 made self-consistent with it."], "structure": {"cell": {"a": 8.099, "c": 4.994}, "sites": [["Ca", "3e", 0.4265, 0, 0], ["Ga", "3f", 0.7467, 0, 0.5], ["Sb", "1a", 0, 0, 0], ["Si", "2d", "1/3", "2/3", 0.4512], ["O", "2d", "1/3", "2/3", 0.7712], ["O", "6g", 0.0857, 0.2256, 0.7661], ["O", "6g", 0.156, 0.68, 0.3128]], "relaxed_in": "r²SCAN", "starting_structure": "a calculated one from the Materials Cloud three-dimensional crystals database, as copied in the data set Massive Atomic Diversity"}, "values": {"band_gap_eV": 5.51, "gap_type": "indirect", "valence_top_at": "A", "conduction_bottom_at": "Γ", "least_direct_gap_eV": 5.66, "least_direct_gap_at": "Γ", "band_gap_with_spin_orbit_eV": 5.51, "least_direct_gap_with_spin_orbit_eV": 5.65}, "ground_state": {"method": "r²SCAN", "program": "dft", "energy_above_hull_meV_per_atom": 0, "band_gap_eV": 4.42, "band_gap_with_spin_orbit_eV": 4.42, "magnetic_order": "none"}, "notes_on_the_results": {"on_the_method": {"known_error": "In our tests on crystals other than halides to which it gave 4 to 6 eV, HSE06 missed 14 measured band gaps by 0.4 eV on average, nearly always too narrow, and 28 edges of absorption by as much, either way."}}, "run_times": {"this_property": ["HSE06 single point with band energies, 2 runs (23 atoms): 40 s (16 k-points, bands at 1 k-point) and 68 s (36 k-points, bands at 2 k-points) on 16 vCPUs.", "HSE06+SOC single point with band energies (23 atoms, 16 k-points, bands at 1 k-point): 2.5 min on 32 vCPUs (AMD EPYC).", "Together these used 1.8 vCPU-hours."]}}